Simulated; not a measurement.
{"formula": "RbAgPuBr6", "space_group": "P-31c", "property": "relaxed structure and formation energy", "method": {"name": "r²SCAN+rVV10", "program": "dft", "known_error": "On compounds of Pa to Cm in our tests, with or without rVV10, it missed over 50 measured formation enthalpies by 0.07 to 0.08 eV per atom and 147 volumes by 2.2% on average."}, "notes": ["A learned potential took the relaxation's first steps, and DFT finished it. No distortion of lower symmetry was looked for, except any that an order of spins or orbitals brings, so the crystal may be unstable against one.", "The values with spin–orbit coupling rest on a further run, with no atom moved and the spins started along c. All the others leave it out. With Pa to Cm we haven't tested the coupling's effect on the formation energy against measurement, and it can differ much between functionals and between programs.", "The hull is built from a list of measured and predicted phases of these elements, in the same method. Most of those were relaxed by a learned potential and then loosely by DFT, which in a few left the potential's cell as it was.", "In our tests the cohesive energies of 22 transition metals missed by 0.4 eV per atom on average, and a compound carries its elements' errors in proportion.", "In our tests the cohesive energies of Th to Cm missed by up to 1 eV per atom.", "The density takes Pu's mass number as 244.", "The formation energy is relative to bcc Rb, fcc Ag, distorted δ-Pu (not its usual form, antiferromagnetic in r²SCAN+rVV10, unlike the real metal) and solid Br₂.", "Our list of phases has no other structure of this formula, so none was compared.", "A partly filled 5f shell has several states in r²SCAN, and a calculation can end in one that is up to 0.1 eV per atom above the lowest, with another gap and another ranking of the magnetic orders.", "The moments on plutonium are the spins alone, without the orbital moment, which opposes the spin and is usually as large or larger. The real moments on plutonium, and their order, may be quite different, or they may vanish. With five 5f electrons plutonium's real moment is about 1 μB at most, and with six it is zero, so a larger spin here doesn't mean a larger real moment.", "Plutonium has no stable isotope, so this crystal is radioactive.", "Its two gaps alone don't show whether spin–orbit coupling has inverted the bands.", "r²SCAN+rVV10 can choose the wrong magnetic order, or give one to a crystal that really has none."], "caution": "Some of these results are doubtful; see the notes after them.", "values": {"formation_energy_eV_per_atom": -1.414, "energy_above_hull_meV_per_atom": 40, "cohesive_energy_eV_per_atom": 3.26, "band_gap_eV": 0.41, "gap_is_direct": false, "least_direct_gap_eV": 0.46, "density_g_per_cm3": 4.58, "volume_Å3_per_atom": 36.94, "magnetic_order": "antiferromagnetic", "kind_of_order_is_decided_in_this_method": false, "net_moment_μB_per_formula_unit": 0.0, "formation_energy_with_spin_orbit_eV_per_atom": -1.423, "band_gap_with_spin_orbit_eV": 0.63, "dimensions_of_bonding": 3, "is_polar": false, "nearest_neighbours_Å": {"Pu–Br": 2.77, "Ag–Br": 2.85, "Rb–Br": 3.35}, "neighbours": {"Rb": "6 Br at 3.35 Å [RbBr₆ octahedron, angles 85 to 95°]", "Ag": "6 Br at 2.85 Å [AgBr₆ octahedron, angles 83 to 96°]", "Pu": "6 Br at 2.77 Å [PuBr₆ octahedron, angles 86 to 96°]", "Br": "1 Pu at 2.77 Å, 1 Ag at 2.85 Å and 1 Rb at 3.35 Å"}, "lowest_mixture_of_other_formulas": [{"formula": "Rb2PuBr6", "space_group": "P6_3mc", "share_of_atoms": 0.5, "formation_energy_eV_per_atom": -1.833, "structure_is_by_analogy": true}, {"formula": "Ag5Br6", "space_group": "C2/m", "share_of_atoms": 0.244, "formation_energy_eV_per_atom": -0.418, "structure_is_from": "Alexandria"}, {"formula": "PuBr4", "space_group": "C2/c", "share_of_atoms": 0.167, "formation_energy_eV_per_atom": -1.583, "structure_is_by_analogy": true}, {"formula": "PuBr3", "space_group": "C2/m", "share_of_atoms": 0.089, "formation_energy_eV_per_atom": -1.936, "structure_is_from": "the Materials Project"}], "energy_above_that_mixture_meV_per_atom": 40}, "structure": {"cell": {"a": 7.184, "c": 14.875}, "sites": [["Rb", "2b", 0, 0, 0], ["Ag", "2c", "1/3", "2/3", 0.25], ["Pu", "2d", "2/3", "1/3", 0.25], ["Br", "12i", 0.0086, 0.3683, 0.6409]], "relaxed_in": "r²SCAN+rVV10", "before_relaxation": {"source": "a calculated one from the Alexandria database", "space_group": "P-31c", "cell": {"a": 7.294, "c": 15.597}, "sites": [["Rb", "2b", 0, 0, 0], ["Ag", "2c", "1/3", "2/3", 0.25], ["Pu", "2d", "2/3", "1/3", 0.25], ["Br", "12i", 0.013, 0.3694, 0.6456]]}}, "notes_on_the_results": {"notes": ["Through its 6 Br, Ag shares edges with 3 Pu. Through its 6 Br, Pu shares edges with 3 Ag. That count leaves out Rb.", "The magnetic order is undecided, since the lowest states are too close to rank with confidence.", "A distortion to a lower symmetry strains the crystal by up to 1.3% and shifts atoms by up to 0.05 Å, which is averaged out in the structure that is given.", "The band gap is indirect, from Γ to a point near k = (0.44, −0.22, 0.05). The least direct gap lies at a point near k = (0.33, −0.16, 0.09). r²SCAN puts the filled 5f levels of plutonium too high and the empty ones too low, so the real gap may be much wider than r²SCAN's, as it was by 1.5 to 2 eV in our tests of three dioxides. Here k is in the reciprocal axes of the conventional cell."]}, "run_times": {"relaxation_and_ground_state": ["The learned potential PET-OMat, first guess at the structure, which DFT may not use (18 atoms): 11 s on 4 vCPUs (AMD EPYC).", "r²SCAN+rVV10 single point, 12 runs (spin-polarised): from 37 s (18 atoms, 32 k-points, light settings) to 13 min (18 atoms, 60 k-points) on 16 vCPUs (Intel Xeon), summing to 41 min.", "r²SCAN+rVV10 relaxation, 6 runs (spin-polarised): from 1.8 min (18 atoms, 75 k-points, 2 steps) to 22 min (36 atoms, 16 k-points, 16 steps) on 16 vCPUs (Intel Xeon), summing to 55 min.", "r²SCAN+rVV10 single point with band energies, 3 runs (18 atoms, spin-polarised): from 2.7 min (16 k-points, bands at 12 k-points) to 6.2 min (60 k-points, bands at 79 k-points) on 16 vCPUs (Intel Xeon), summing to 14 min.", "r²SCAN+rVV10+SOC single point with band energies, 2 runs (18 atoms, 16 k-points): 8.5 min (bands at 12 k-points) and 46 min (with a search for the band edges over many further k-points) on 16 vCPUs (Intel Xeon).", "Together these used 44 vCPU-hours."]}}